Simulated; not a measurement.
{"formula": "LiTl2LaCl6", "space_group": "P2_1/c", "property": "orbital make-up of the electronic states", "method": {"name": "r²SCAN+rVV10, with Löwdin's projections of the states", "program": "our DFT code", "known_error": "In our tests on 61 crystals, our DFT code and VASP agreed within 0.05 eV on a centre and 1 point on a share nine times in ten, but another choice of orbitals often changes a share by 10 to 60% of itself, and typically moves a centre by 0.1 eV, or by 0.3 for an early metal's d and 0.7 for a metal's p."}, "notes": ["Our DFT code projects the states on free atoms' orbitals, made orthogonal by Löwdin's method, and our own script averages over energy, so counts and shares are approximate.", "A shell's centre is the mean energy of the middle 80% of its filled states, over all its element's atoms, and its marks are the means around their 10% and 90% points. Its count includes its share of the bonds, so a formally empty shell has one too.", "Energies are from the valence-band top, and states are counted down to −12 eV, or −17 for Tl 6s, Tl 6p, La 5d and Cl 3p. A shell may have gaps between its marks, so its centre is a mean and needn't be a level. Weight in a distant band can pull a mark far out, and the centre too.", "The shares of the highest filled and the lowest empty state are means over any states that are degenerate with them. Those within 0.3 eV can differ, since a flatter band nearby can outweigh that state.", "The rest of the states lies in shells that aren't named, such as most elements' outer s, or in no orbital, as between the atoms. Most metals' empty p shells aren't projected on, so their neighbours' counts and shares take in part of that weight.", "The d shell of La is wide enough to take in part of the neighbours' states, so its weight in the filled states can be too high.", "The f shell of La is empty in the free atom, so its count is mixed in from other states, and its weight in the filled states depends much on the projection.", "r²SCAN puts the empty f levels of La too low, so their share of the lowest empty states can be too high.", "These states are calculated without spin–orbit coupling, which would split Tl 6p.", "The remaining notes are on the crystal's structure and ground state.", "Without spin–orbit coupling, the gap in r²SCAN+rVV10 of a halide of Tl or Pb is typically about 10% too narrow.", "With spin–orbit coupling a gap in r²SCAN+rVV10 is usually too narrow, so it needn't be nearer the real one than the gap without."], "structure": {"cell": {"a": 7.182, "b": 7.46, "c": 12.557, "beta": 124.43}, "sites": [["Li", "2a", 0, 0, 0], ["Tl", "4e", 0.2295, 0.0642, 0.7478], ["La", "2d", 0.5, 0, 0.5], ["Cl", "4e", 0.1445, 0.2084, 0.4588], ["Cl", "4e", 0.2521, 0.6911, 0.4589], ["Cl", "4e", 0.3219, 0.0126, 0.2384]], "relaxed_in": "r²SCAN+rVV10", "starting_structure": "a calculated one from the Alexandria database"}, "values": {"filled_shells": {"Tl 6s": {"electrons_per_atom": 2.0, "centre_eV": -2.74, "lower_mark_eV": -4.1, "upper_mark_eV": -0.2}, "Tl 6p": {"electrons_per_atom": 0.7, "centre_eV": null, "lower_mark_eV": null, "upper_mark_eV": -1.3}, "La 5d": {"electrons_per_atom": 1.6, "centre_eV": null, "lower_mark_eV": null, "upper_mark_eV": -1.2}, "La 4f": {"electrons_per_atom": 0.2, "centre_eV": -1.28, "lower_mark_eV": -2.2, "upper_mark_eV": -0.7}, "Cl 3p": {"electrons_per_atom": 5.5, "centre_eV": -1.61, "lower_mark_eV": -2.9, "upper_mark_eV": -0.7}}, "shares_within_0.3_eV_of_the_valence_band_top_percent": {"Cl 3p": 67, "Tl 6s": 30, "La 5d": 1, "the rest": 1}, "shares_within_0.3_eV_of_the_conduction_band_bottom_percent": {"La 4f": 89, "Tl 6p": 6, "La 5d": 2, "Cl 3p": 2, "the rest": 2}, "shares_of_the_highest_filled_state_percent": {"Cl 3p": 69, "Tl 6s": 29, "the rest": 1}, "shares_of_the_lowest_empty_state_percent": {"La 4f": 68, "Tl 6p": 27, "Cl 3p": 2, "the rest": 3}}, "ground_state": {"method": "r²SCAN+rVV10", "program": "our DFT code", "energy_above_hull_meV_per_atom": 58, "magnetic_order": "none"}, "notes_on_the_results": {"notes": ["Part of Tl 6p lies far down, among the s bands, which pull its lower mark down to −14.4 eV, and can pull its centre too, which comes out at −4.20 eV, so neither is given as a value.", "Part of La 5d lies far down, among the s bands, which pull its lower mark down to −13.9 eV, and can pull its centre too, which comes out at −3.84 eV, so neither is given as a value."]}, "run_times": {"this_property": ["Our DFT code, r²SCAN+rVV10 single point with density of states (20 atoms, 48 k-points, 384-point k-mesh for the density of states): 89 s on 16 vCPUs (Intel Xeon)."]}}